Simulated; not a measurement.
{"formula": "Y7PBr12", "space_group": "R-3", "property": "spin–orbit splittings at the band edges", "method": {"name": "r²SCAN with spin–orbit coupling", "program": "dft", "known_error": "In our tests on 11 semiconductors with no atom heavier than tellurium, r²SCAN's split-off energies were typically 5% under the measured ones (in Carrier and Wei, arXiv:cond-mat/0403409), while its gaps are usually too narrow, and its spin splittings have had only one test against measurement (Sakano et al., arXiv:1205.3005)."}, "notes": ["The bands, and so the gap, were made self-consistent with spin–orbit coupling, with no atom moved.", "The crystal has an inversion, which with time reversal keeps every level twofold, so no band's spins are split.", "Coordinates of k are in the reciprocal axes of the conventional cell."], "caution": "The crystal's structure or ground state is in some doubt; see the notes after the results.", "structure": {"cell": {"a": 14.431, "c": 9.726}, "sites": [["Y", "3a", 0, 0, 0], ["Y", "18f", 0.0467, 0.1664, 0.3483], ["P", "3b", 0, 0, 0.5], ["Br", "18f", 0.0202, 0.5877, 0.1652], ["Br", "18f", 0.0515, 0.1837, 0.8401]], "relaxed_in": "r²SCAN+rVV10", "starting_structure": "a calculated one from the Alexandria database"}, "values": {"r²SCAN_gap_without_the_coupling_eV": 0.08, "r²SCAN_gap_with_the_coupling_eV": 0.08, "valence_top_at": "zone-boundary point k = (0.5, 0, 0.5)", "conduction_bottom_at": "zone-boundary point k = (0.5, 0, 0.5)", "valence_spin_splitting_meV": 0, "valence_spin_splitting_coefficient_α_eV_Å": 0, "conduction_spin_splitting_meV": 0, "conduction_spin_splitting_coefficient_α_eV_Å": 0}, "ground_state": {"method": "r²SCAN+rVV10", "program": "dft", "energy_above_hull_meV_per_atom": 3, "magnetic_order": "none"}, "notes_on_the_results": {"notes": ["Without the coupling, neither edge is a threefold level that lies clear of the other bands, so no split-off energy is given.", "The remaining notes are on the crystal's structure and ground state.", "In r²SCAN+rVV10, a gap as narrow as this crystal's is often half the real one, or less."]}, "run_times": {"this_property": ["r²SCAN single point (20 atoms, 3×3×3 k-mesh): 13 s on 4 vCPUs (Intel Xeon).", "r²SCAN single point (20 atoms, 80 k-points): 4 s on 16 vCPUs (AMD EPYC).", "r²SCAN single point with band energies, 2 runs (20 atoms, 54 k-points): 7 s (bands at 9 k-points) and 9 s (bands at 42 k-points) on 16 vCPUs (AMD EPYC).", "r²SCAN+SOC single point with band energies (20 atoms, 3×3×3 k-mesh, with a search for the band edges over many further k-points): 16 s on 16 vCPUs (AMD EPYC).", "Together these used 10 vCPU-minutes."]}}